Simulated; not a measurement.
{"formula": "RaPbF4", "space_group": "P4/nmm", "property": "relaxed structure and formation energy", "method": {"name": "r²SCAN+rVV10", "program": "dft", "known_error": "On layered crystals in our tests, it missed measured formation enthalpies by 0.08 eV per atom and volumes by 1.9% on average; but in 131 F-rich crystals, r²SCAN+rVV10, mostly without a U, made every volume smaller than the measured one, by 6% on average."}, "notes": ["A learned potential took the relaxation's first steps, and DFT finished it. No distortion of lower symmetry was looked for, except any that an order of spins or orbitals brings, so the crystal may be unstable against one.", "The values with spin–orbit coupling rest on a further run, with no atom moved. All the others leave it out. In our tests on four compounds of Pb, formation energies lay 0.12 eV per atom below measured enthalpies on average without the coupling, and 0.03 below with it.", "The hull is built from a list of measured and predicted phases of these elements, in the same method. Most of those were relaxed by a learned potential and then loosely by DFT, which in a few left the potential's cell as it was.", "Without spin–orbit coupling, which lowers free atoms of Tl, Pb, Bi and Po, the cohesive energy is too high.", "A label such as F1 counts that element's sites, in the structure's order.", "The formation energy is relative to bcc Ra, fcc Pb and F₂ molecules.", "Nearly all the compounds of Ra from which the hull is built are copies of like elements' compounds, so a missing competing phase is likelier than usual.", "Radium has no stable isotope, so this crystal is radioactive.", "Without spin–orbit coupling, the gap in r²SCAN+rVV10 of a halide of Tl or Pb is typically about 10% too narrow.", "With spin–orbit coupling a gap in r²SCAN+rVV10 is usually too narrow, so it needn't be nearer the real one than the gap without."], "values": {"formation_energy_eV_per_atom": -3.344, "energy_above_hull_meV_per_atom": 6, "cohesive_energy_eV_per_atom": 4.73, "band_gap_eV": 4.58, "gap_is_direct": true, "least_direct_gap_eV": 4.58, "density_g_per_cm3": 7.96, "volume_Å3_per_atom": 17.7, "magnetic_order": "none", "formation_energy_with_spin_orbit_eV_per_atom": -3.289, "band_gap_with_spin_orbit_eV": 4.33, "least_direct_gap_with_spin_orbit_eV": 4.33, "dimensions_of_bonding": 2, "is_polar": false, "nearest_neighbours_Å": {"Pb–F": 2.16, "Ra–F": 2.69}, "neighbours": {"Ra": "13 F (4 at 2.69 and 9 at 3.04 to 3.33 Å)", "Pb": "5 F (1 at 2.16 and 4 at 2.36 Å)", "F1": "4 Ra at 2.69 Å", "F2": "1 Pb at 2.16 Å and 5 Ra (4 at 3.25 and 1 at 3.33 Å)", "F3": "2 Pb at 2.36 Å (150° apart) and 2 Ra at 3.04 Å"}, "shortest_distances_of_other_pairs_Å": {"Pb–Pb": 3.86}, "lowest_mixture_of_other_formulas": [{"formula": "PbF2", "space_group": "Pnma", "share_of_atoms": 0.5, "formation_energy_eV_per_atom": -2.591, "structure_is_from": "the Materials Project"}, {"formula": "RaF2", "space_group": "Fm-3m", "share_of_atoms": 0.5, "formation_energy_eV_per_atom": -4.109}], "energy_above_that_mixture_meV_per_atom": 6}, "structure": {"origin_choice": 2, "cell": {"a": 4.552, "c": 10.254}, "sites": [["Ra", "2c", 0.25, 0.25, 0.1398], ["Pb", "2c", 0.25, 0.25, 0.6037], ["F", "2a", 0.75, 0.25, 0], ["F", "2c", 0.25, 0.25, 0.8148], ["F", "4f", 0.75, 0.25, 0.3363]], "relaxed_in": "r²SCAN+rVV10", "before_relaxation": {"source": "a guess, made by putting other elements into another crystal's structure, with its cell estimated from like compounds, by learned potentials and a fit to DFT's volumes", "space_group": "P4/nmm", "origin_choice": 2, "cell": {"a": 4.53, "c": 11.186}, "sites": [["Ra", "2c", 0.25, 0.25, 0.1394], ["Pb", "2c", 0.25, 0.25, 0.6176], ["F", "2a", 0.75, 0.25, 0], ["F", "2c", 0.25, 0.25, 0.8157], ["F", "4f", 0.75, 0.25, 0.3233]]}}, "notes_on_the_results": {"notes": ["Through its 13 F, Ra shares faces with 8 Ra and 4 Pb, and corners with 4 Ra and 1 Pb. Through its 5 F, Pb shares faces with 4 Ra, and corners with 1 Ra and 4 Pb (Pb–F–Pb 150°).", "The strongest bonds, judged by their lengths, form layers, and the shortest contact between those is F–F at 3.36 Å.", "Another structure of this formula, one built by analogy with a form of BaPbF₄, in space group R-3m, lies 20 meV per atom above the crystal.", "The relaxed crystal is itself among the listed phases, one built by analogy with a form of BaSnF₄.", "No moments survive from a start with parallel spins.", "The band gap is direct, at M."]}, "run_times": {"relaxation_and_ground_state": ["The learned potential PET-MAD, first guess at the structure, which DFT may not use (12 atoms): 10 s on 4 vCPUs (Intel Xeon).", "r²SCAN+rVV10 single point, 2 runs (12 atoms): 20 s (32 k-points) and 49 s (75 k-points, spin-polarised) on 4 vCPUs (Intel Xeon).", "r²SCAN+rVV10 relaxation (12 atoms, 75 k-points, 14 steps): 3.6 min on 4 vCPUs (Intel Xeon).", "r²SCAN+rVV10 relaxation (12 atoms, 192 k-points, 2 steps): 11 s on 16 vCPUs (AMD EPYC).", "r²SCAN+rVV10 single point with band energies, 2 runs (12 atoms, 75 k-points): 35 s (bands at 40 k-points) and 37 s (bands at 8 k-points) on 4 vCPUs (Intel Xeon).", "r²SCAN+rVV10+SOC single point with band energies, 2 runs (12 atoms, 32 k-points): 40 s (bands at 9 k-points) and 3.5 min (with a search for the band edges over many further k-points) on 16 vCPUs (Intel Xeon).", "Together these used 93 vCPU-minutes."]}}